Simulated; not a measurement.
{"formula": "Mg3V2Si4O14", "space_group": "C2/c", "property": "magnetic ground state among collinear orders", "method": {"name": "r²SCAN+U (U = 1 eV on V)", "program": "dft", "known_error": "On oxides and halides with a U in our tests, it told rightly whether a magnet has a net moment or is an antiferromagnet in 158 of 184, missed measured ordered moments by 0.3 μB on average, and gave an order to 10 of 11 that really have none. Its competing phases and elements may have used any of our builds. Put on one zero, their energies agreed within 0.13 meV per atom in nine of ten, but about one magnetic run in fifty ended in another state."}, "notes": ["The moments are spins alone, and a site's is that within a sphere whose radius is about 0.4 of its atom's shortest bond.", "A label such as V1 counts that element's sites, in the structure's order.", "In our tests on oxides, the gap in r²SCAN with a U missed measured ones by 0.5 eV on average, and was about as often too wide as too narrow."], "caution": "Some of these results are doubtful; see the notes after them.", "structure": {"cell": {"a": 16.632, "b": 7.571, "c": 9.795, "beta": 123.67}, "sites": [["Mg", "4e", 0, 0.3937, 0.25], ["Mg", "8f", 0.1737, 0.0975, 0.3967], ["V", "4a", 0, 0, 0], ["V", "4e", 0, 0.8055, 0.25], ["Si", "8f", 0.1194, 0.3584, 0.1016], ["Si", "8f", 0.1824, 0.2802, 0.7073], ["O", "8f", 0.0483, 0.412, 0.9125], ["O", "8f", 0.0703, 0.2268, 0.1709], ["O", "8f", 0.0804, 0.0362, 0.9206], ["O", "8f", 0.1022, 0.1434, 0.6894], ["O", "8f", 0.1549, 0.4781, 0.7338], ["O", "8f", 0.1996, 0.2892, 0.5611], ["O", "8f", 0.2179, 0.2812, 0.1248]], "relaxed_in": "r²SCAN+U (U = 1 eV on V)", "starting_structure": "a calculated one from the Materials Project"}, "values": {"magnetic_order": "ferromagnetic", "kind_of_order_is_decided_in_this_method": false, "net_moment_μB_per_formula_unit": 4.0, "magnetisation_T": 0.18, "site_moments_μB": {"V1": 1.5, "V2": 1.47}, "list_of_orders": [{"order": "parallel spins", "energy_meV_per_magnetic_atom": 0}, {"order": "spins opposed in none of the V1–V2 pairs at 2.86 Å, all at 6.57 Å and half of the V2–V2 pairs at 6.98 Å", "energy_meV_per_magnetic_atom": 0.0}, {"order": "spins opposed in none of the V1–V2 pairs at 2.86 Å, none at 6.57 Å and all of the V2–V2 pairs at 6.98 Å", "energy_meV_per_magnetic_atom": 0.0}, {"order": "spins opposed in all of the V1–V2 pairs at 2.86 Å, all at 6.57 Å and none of the V2–V2 pairs at 6.98 Å", "energy_meV_per_magnetic_atom": 30}]}, "ground_state": {"method": "r²SCAN+U", "program": "dft", "energy_above_hull_meV_per_atom": 92}, "notes_on_the_results": {"notes": ["By their coarse meshes of k-points, the list's energies can be several meV off.", "The magnetic order is undecided, since the lowest states are too close to rank with confidence. One of them has opposed spins and no net moment, and the values are for another.", "This is the lowest state found from 13 collinear starts. The list's distances and energies, per V, are from rougher runs with fewer k-points, on the structure relaxed from parallel spins. With the full k-points, and relaxed only where that promised a gain, the best other state lies within 0.1 meV per V of it. The list leaves out further states, from +6.7 up.", "The electrons with a U may settle in several states, and this is the lowest that a search found in this cell."]}}